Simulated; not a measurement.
{"formula": "ZrPd6Pt", "space_group": "P4/mmm", "property": "Bader charges", "method": {"name": "r²SCAN, with Bader's analysis of the density", "program": "our DFT code", "known_error": "In our tests on over 100 crystals, our DFT code's and VASP's mean charges of an element differed by 0.01 e in the median, and by about 0.3 e at most, in perchlorates, where our DFT code's match a calculation with all the electrons."}, "notes": ["A Bader charge is not an oxidation state: in a salt it's usually smaller, and in an alloy it also counts how the atoms share the space.", "Our own script averages the atoms' charges, and gives any maximum of the density on a bond between two like atoms of a non-metal or metalloid to those atoms.", "Electrons between the atoms, as in an electride, count as an atom's unless the density has a maximum there.", "The values leave out spin–orbit coupling."], "values": {"mean_charges_e": {"Zr": 1.83, "Pd": -0.25, "Pt": -0.3}, "mean_basin_volumes_Å3": {"Zr": 12.2, "Pd": 15.7, "Pt": 17.5}}, "structure": {"cell": {"a": 5.57, "c": 4.003}, "sites": [["Zr", "1a", 0, 0, 0], ["Pd", "2f", 0, 0.5, 0], ["Pd", "4k", 0.2504, 0.2504, 0.5], ["Pt", "1c", 0.5, 0.5, 0]], "relaxed_in": "r²SCAN", "starting_structure": "a calculated one from the Alexandria database"}, "ground_state": {"method": "r²SCAN", "program": "our DFT code", "energy_above_hull_meV_per_atom": 61, "magnetic_order": "none"}, "run_times": {"this_property": ["Our DFT code, r²SCAN single point with Bader charges (8 atoms, 686 k-points): 40 s on 4 vCPUs (Intel Xeon)."]}}